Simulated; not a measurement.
{"formula": "Cu2HfS3", "space_group": "C2/m", "property": "band gap under pressure", "method": {"name": "r²SCAN, from cells of slightly less and more volume with the shape and atoms relaxed, at 0 K", "program": "dft", "known_error": "In our tests of r²SCAN on nine mostly stiff crystals without moments, the gap's dE/d ln V was on average 1.0 eV from the measured one and its dE/dP 7 meV per GPa, though a soft crystal's error per GPa can be many times that."}, "notes": ["The slopes leave out spin–orbit coupling, which can change them.", "The remaining notes are on the crystal's structure and ground state.", "r²SCAN puts Cu's and Ag's filled d levels too high, so such a compound's gap is typically 0.6 to 1.1 eV too narrow, and can close."], "caution": "Some of these results are doubtful; see the notes after them.", "structure": {"cell": {"a": 18.286, "b": 3.725, "c": 6.588, "beta": 95.79}, "sites": [["Cu", "4i", 0.0416, 0, 0.1735], ["Cu", "4i", 0.2973, 0, 0.5313], ["Hf", "4i", 0.3499, 0, 0.9549], ["S", "4i", 0.0866, 0, 0.8467], ["S", "4i", 0.2434, 0, 0.2142], ["S", "4i", 0.4165, 0, 0.6525]], "relaxed_in": "r²SCAN", "starting_structure": "a calculated one from the Alexandria database"}, "values": {"gap_slope_with_pressure_meV_per_GPa": -45.4, "gap_slope_with_log_volume_eV": 2.04, "least_direct_gap_slope_with_log_volume_eV": null, "hydrostatic_bulk_modulus_GPa": 44.8}, "ground_state": {"method": "r²SCAN", "program": "dft", "energy_above_hull_meV_per_atom": 8, "band_gap_eV": 0.8, "band_gap_with_spin_orbit_eV": 0.8, "magnetic_order": "none"}, "notes_on_the_results": {"notes": ["With 2% less and more volume (steps of 0.02 in ln V), and the shape and atoms relaxed, the pressure changes by +1.01 and −0.78 GPa, which is a bulk modulus of 44.8 GPa. Each 1% of volume changes a by 0.18%, b by 0.18% and c by 0.70%, and the angles too.", "The r²SCAN gap changes by −37 meV when squeezed and by +45 meV when stretched, so dE/d ln V is 2.04 eV and dE/dP is −45.4 meV per GPa.", "The least direct gap changes by −26 meV when squeezed and by +35 meV when stretched. Those make no single slope. The squeezed side alone gives a dE/d ln V of 1.28 eV and the stretched side 1.73, and neither counts as a result.", "The remaining notes are on the crystal's structure and ground state.", "The crystal lies 8 meV per atom above another structure of this formula, one built by analogy with a form of Tl₂ZrS₃, in space group P2_1/m."]}, "run_times": {"this_property": ["r²SCAN relaxation in a fixed cell, 7 runs (12 atoms, 200 k-points): from 20 s (3 steps) to 41 s (6 steps) on 16 vCPUs (Intel Xeon), summing to 3.5 min.", "r²SCAN single point with band energies, 3 runs (12 atoms, 135 k-points): from 13 s (bands at 44 k-points) to 15 s (bands at 74 k-points) on 16 vCPUs (Intel Xeon), summing to 41 s.", "Together these used 68 vCPU-minutes."]}}